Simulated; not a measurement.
{"material": "amorphous Be₀.₆Tb₀.₄O₁.₂ on GaN", "family": "amorphous insulators on GaN and silicon carbide", "design": {"channel": "GaN", "host": "Be", "guest": "Tb", "share": 0.4, "nitrogen": 0}, "what": "one periodic stack of amorphous Be₀.₆Tb₀.₄O₁.₂ and GaN(0001), with two interfaces", "formula": "Be33Ga120Tb22H18N120O75", "method": "Quenched from the melt with the learned potential PET-MAD, and partly relaxed in r²SCAN (our DFT code) with the channel's inner planes held. The barriers use this stack's line-up, HSE06 edges for the channel, and dielectric-dependent PBE0 edges for the vibrating glass. The channel is two mirrored halves, whose backs are capped with hydrogen and face each other across a gap.", "check_against_measurements": {"summary": "Barriers for holes were compared with 18 photoemission values from three groups, mostly of simple oxides on GaN. A change of insulator within one group's values was 0.63 eV off, against 1.03 eV for predicting no change, but among the metal oxides alone it was hardly better than predicting no change. Barriers for electrons failed the same check (1.6 eV off, no better than no change), and oxynitrides, the interface's own dipole and the other properties are unchecked.", "properties": {"barrier for holes": {"bar": "missed, with an error in a change of 0.63 eV, where 0.5 was allowed and predicting no change gives 1.03", "least_change_taken_as_resolved": "0.65 eV"}}, "failed": {"barrier for electrons": "an error in a change of 1.63 eV, against a bar of 0.50 and 1.60 for predicting no change"}}, "known_limit": "Against 12 measured cases on GaN and SiC, ten of this method's conduction edges were within about 0.8 eV, as often high as low. MgO's was about 3 eV too low, and that of an oxide of Al and Ti 1.5 eV too high. So a change in the barrier for electrons between insulators was no better than predicting none. Where our DFT code holds a lanthanide's 4f shell in the core, it uses pslibrary's PAW files with an added f projector. That projector was set by agreement with VASP, so a repeat in VASP isn't wholly independent.", "caveats": ["The learned potential treated Tb as Y. DFT has Tb with its 4f shell in the core, so the edges leave out any 4f levels.", "By our own rule, a cell is partly crystallised if its cations' strongest Bragg peak is over half a perfect crystal's. Glassy ones have 0.15 to 0.4 of it, and some lie between.", "The hybrid's gaps of these glasses can miss those of real films by about 2 eV either way. Silica's is 9.9 eV against a measured 8.9 (Afanas'ev and Stesmans, 2000), and MgO's barriers on GaN are 2.3 eV for holes and 0.1 for electrons, against a measured 1.2 and 2.8 (Supardan and colleagues, 2019)."], "quench_ps": 14.1, "partly_crystallised": false, "strongest_bragg_peak_of_the_cations": 0.167, "barriers_ev": {"electrons": 1.869, "holes": 1.324}, "r2scan_gap_at_one_k_point_ev": 2.419, "largest_force_left_ev_angstrom": 0.124, "structure_from_learned_potential": {"lattice_angstrom": [[9.567, 5.524, 0.0], [-9.567, 5.524, 0.0], [0.0, 0.0, 44.897]], "sites_fractional": [["Ga", 0.9927, 0.4935, 0.6245], ["Ga", 0.1621, 0.8301, 0.625], ["Ga", 0.9992, 0.9975, 0.6245], ["Ga", 0.154, 0.3273, 0.6256], ["Ga", 0.3248, 0.6622, 0.626], ["Ga", 0.3339, 0.173, 0.6247], ["Ga", 0.4929, 0.4978, 0.6226], ["Ga", 0.6652, 0.8301, 0.6266], ["Ga", 0.4958, 0.0001, 0.6268], ["Ga", 0.6613, 0.333, 0.6248], ["Ga", 0.8292, 0.6629, 0.6244], ["Ga", 0.8268, 0.1637, 0.6221], ["N", 0.1602, 0.6639, 0.6109], ["N", 0.3288, 0.9996, 0.6121], ["N", 0.1634, 0.1656, 0.611], ["N", 0.3231, 0.4956, 0.611], ["N", 0.4968, 0.8314, 0.6124], ["N", 0.4979, 0.334, 0.6088], ["N", 0.6633, 0.6655, 0.6106], ["N", 0.8306, 0.9961, 0.611], ["N", 0.6594, 0.1646, 0.6104], ["N", 0.8287, 0.4973, 0.6105], ["N", 0.9973, 0.8307, 0.61], ["N", 0.9936, 0.3296, 0.6089], ["Ga", 0.166, 0.6664, 0.5673], ["Ga", 0.333, 1.0, 0.5678], ["Ga", 0.1664, 0.1668, 0.5673], ["Ga", 0.3314, 0.4994, 0.5674], ["Ga", 0.4999, 0.8333, 0.5682], ["Ga", 0.5, 0.3332, 0.5664], ["Ga", 0.6666, 0.667, 0.5671], ["Ga", 0.8329, 0.9989, 0.5672], ["Ga", 0.6652, 0.1665, 0.5671], ["Ga", 0.8328, 0.4995, 0.5671], ["Ga", 0.9999, 0.8329, 0.5669], ["Ga", 1.0, 0.3334, 0.5664], ["N", 0.0, 0.5, 0.5528], ["N", 0.1667, 0.8333, 0.5528], ["N", 0.0, 0.0, 0.5528], ["N", 0.1667, 0.3333, 0.5528], ["N", 0.3333, 0.6667, 0.5528], ["N", 0.3333, 0.1667, 0.5528], ["N", 0.5, 0.5, 0.5528], ["N", 0.6667, 0.8333, 0.5528], ["N", 0.5, 0.0, 0.5528], ["N", 0.6667, 0.3333, 0.5528], ["N", 0.8333, 0.6667, 0.5528], ["N", 0.8333, 0.1667, 0.5528], ["Ga", 0.0, 0.5, 0.5092], ["Ga", 0.1667, 0.8333, 0.5092], ["Ga", 0.0, 0.0, 0.5092], ["Ga", 0.1667, 0.3333, 0.5092], ["Ga", 0.3333, 0.6667, 0.5092], ["Ga", 0.3333, 0.1667, 0.5092], ["Ga", 0.5, 0.5, 0.5092], ["Ga", 0.6667, 0.8333, 0.5092], ["Ga", 0.5, 0.0, 0.5092], ["Ga", 0.6667, 0.3333, 0.5092], ["Ga", 0.8333, 0.6667, 0.5092], ["Ga", 0.8333, 0.1667, 0.5092], ["N", 0.1667, 0.6667, 0.495], ["N", 0.3333, 1.0, 0.495], ["N", 0.1667, 0.1667, 0.495], ["N", 0.3333, 0.5, 0.495], ["N", 0.5, 0.8333, 0.495], ["N", 0.5, 0.3333, 0.495], ["N", 0.6667, 0.6667, 0.495], ["N", 0.8333, 1.0, 0.495], ["N", 0.6667, 0.1667, 0.495], ["N", 0.8333, 0.5, 0.495], ["N", 0.0, 0.8333, 0.495], ["N", 1.0, 0.3333, 0.495], ["Ga", 0.1667, 0.6667, 0.4514], ["Ga", 0.3333, 1.0, 0.4514], ["Ga", 0.1667, 0.1667, 0.4514], ["Ga", 0.3333, 0.5, 0.4514], ["Ga", 0.5, 0.8333, 0.4514], ["Ga", 0.5, 0.3333, 0.4514], ["Ga", 0.6667, 0.6667, 0.4514], ["Ga", 0.8333, 1.0, 0.4514], ["Ga", 0.6667, 0.1667, 0.4514], ["Ga", 0.8333, 0.5, 0.4514], ["Ga", 0.0, 0.8333, 0.4514], ["Ga", 1.0, 0.3333, 0.4514], ["N", 0.0, 0.5, 0.4371], ["N", 0.1667, 0.8333, 0.4371], ["N", 0.0, 0.0, 0.4371], ["N", 0.1667, 0.3333, 0.4371], ["N", 0.3333, 0.6667, 0.4371], ["N", 0.3333, 0.1667, 0.4371], ["N", 0.5, 0.5, 0.4371], ["N", 0.6667, 0.8333, 0.4371], ["N", 0.5, 0.0, 0.4371], ["N", 0.6667, 0.3333, 0.4371], ["N", 0.8333, 0.6667, 0.4371], ["N", 0.8333, 0.1667, 0.4371], ["Ga", 0.0, 0.5, 0.3935], ["Ga", 0.1667, 0.8333, 0.3935], ["Ga", 0.0, 0.0, 0.3935], ["Ga", 0.1667, 0.3333, 0.3935], ["Ga", 0.3333, 0.6667, 0.3935], ["Ga", 0.3333, 0.1667, 0.3935], ["Ga", 0.5, 0.5, 0.3935], ["Ga", 0.6667, 0.8333, 0.3935], ["Ga", 0.5, 0.0, 0.3935], ["Ga", 0.6667, 0.3333, 0.3935], ["Ga", 0.8333, 0.6667, 0.3935], ["Ga", 0.8333, 0.1667, 0.3935], ["N", 0.1667, 0.6667, 0.3793], ["N", 0.3333, 1.0, 0.3793], ["N", 0.1667, 0.1667, 0.3793], ["N", 0.3333, 0.5, 0.3793], ["N", 0.5, 0.8333, 0.3793], ["N", 0.5, 0.3333, 0.3793], ["N", 0.6667, 0.6667, 0.3793], ["N", 0.8333, 1.0, 0.3793], ["N", 0.6667, 0.1667, 0.3793], ["N", 0.8333, 0.5, 0.3793], ["N", 0.0, 0.8333, 0.3793], ["N", 1.0, 0.3333, 0.3793], ["H", 0.3333, 1.0, 0.3566], ["H", 0.1667, 0.1667, 0.3566], ["H", 0.3333, 0.5, 0.3566], ["H", 0.5, 0.8333, 0.3566], ["H", 0.6667, 0.6667, 0.3566], ["H", 0.6667, 0.1667, 0.3566], ["H", 0.8333, 0.5, 0.3566], ["H", 0.0, 0.8333, 0.3566], ["H", 1.0, 0.3333, 0.3566], ["Ga", 0.0095, 0.5057, 0.9994], ["Ga", 0.171, 0.8381, 0.9975], ["Ga", 0.001, 0.0041, 0.9983], ["Ga", 0.1724, 0.3368, 0.0013], ["Ga", 0.3429, 0.6709, 0.9997], ["Ga", 0.3376, 0.1691, 0.9995], ["Ga", 0.5008, 0.4973, 0.9991], ["Ga", 0.6736, 0.833, 0.004], ["Ga", 0.5108, 0.0007, 0.9989], ["Ga", 0.6679, 0.3269, 0.0014], ["Ga", 0.8347, 0.6626, 0.9967], ["Ga", 0.8397, 0.1719, 0.0027], ["N", 0.1752, 0.6756, 0.0138], ["N", 0.3407, 0.0021, 0.0122], ["N", 0.1678, 0.1659, 0.0143], ["N", 0.3399, 0.5035, 0.015], ["N", 0.5051, 0.8346, 0.0151], ["N", 0.5025, 0.3324, 0.0144], ["N", 0.6699, 0.6607, 0.0139], ["N", 0.841, 0.0049, 0.0151], ["N", 0.6697, 0.1647, 0.0163], ["N", 0.8376, 0.4991, 0.0127], ["N", 0.9994, 0.8338, 0.0119], ["N", 0.0077, 0.3398, 0.0149], ["Ga", 0.1683, 0.6685, 0.0572], ["Ga", 0.3345, 0.0001, 0.0567], ["Ga", 0.1665, 0.1662, 0.0576], ["Ga", 0.3348, 0.501, 0.0579], ["Ga", 0.4996, 0.8335, 0.0581], ["Ga", 0.4999, 0.3332, 0.0577], ["Ga", 0.6671, 0.6644, 0.0576], ["Ga", 0.8355, 0.0013, 0.0584], ["Ga", 0.6662, 0.1659, 0.0586], ["Ga", 0.8344, 0.5004, 0.057], ["Ga", 0.9997, 0.8332, 0.0565], ["Ga", 0.0016, 0.335, 0.0581], ["N", 0.0, 0.5, 0.0721], ["N", 0.1667, 0.8333, 0.0721], ["N", 0.0, 0.0, 0.0721], ["N", 0.1667, 0.3333, 0.0721], ["N", 0.3333, 0.6667, 0.0721], ["N", 0.3333, 0.1667, 0.0721], ["N", 0.5, 0.5, 0.0721], ["N", 0.6667, 0.8333, 0.0721], ["N", 0.5, 0.0, 0.0721], ["N", 0.6667, 0.3333, 0.0721], ["N", 0.8333, 0.6667, 0.0721], ["N", 0.8333, 0.1667, 0.0721], ["Ga", 0.0, 0.5, 0.1157], ["Ga", 0.1667, 0.8333, 0.1157], ["Ga", 0.0, 0.0, 0.1157], ["Ga", 0.1667, 0.3333, 0.1157], ["Ga", 0.3333, 0.6667, 0.1157], ["Ga", 0.3333, 0.1667, 0.1157], ["Ga", 0.5, 0.5, 0.1157], ["Ga", 0.6667, 0.8333, 0.1157], ["Ga", 0.5, 0.0, 0.1157], ["Ga", 0.6667, 0.3333, 0.1157], ["Ga", 0.8333, 0.6667, 0.1157], ["Ga", 0.8333, 0.1667, 0.1157], ["N", 0.1667, 0.6667, 0.13], ["N", 0.3333, 1.0, 0.13], ["N", 0.1667, 0.1667, 0.13], ["N", 0.3333, 0.5, 0.13], ["N", 0.5, 0.8333, 0.13], ["N", 0.5, 0.3333, 0.13], ["N", 0.6667, 0.6667, 0.13], ["N", 0.8333, 1.0, 0.13], ["N", 0.6667, 0.1667, 0.13], ["N", 0.8333, 0.5, 0.13], ["N", 0.0, 0.8333, 0.13], ["N", 1.0, 0.3333, 0.13], ["Ga", 0.1667, 0.6667, 0.1735], ["Ga", 0.3333, 1.0, 0.1735], ["Ga", 0.1667, 0.1667, 0.1735], ["Ga", 0.3333, 0.5, 0.1735], ["Ga", 0.5, 0.8333, 0.1735], ["Ga", 0.5, 0.3333, 0.1735], ["Ga", 0.6667, 0.6667, 0.1735], ["Ga", 0.8333, 1.0, 0.1735], ["Ga", 0.6667, 0.1667, 0.1735], ["Ga", 0.8333, 0.5, 0.1735], ["Ga", 0.0, 0.8333, 0.1735], ["Ga", 1.0, 0.3333, 0.1735], ["N", 0.0, 0.5, 0.1878], ["N", 0.1667, 0.8333, 0.1878], ["N", 0.0, 0.0, 0.1878], ["N", 0.1667, 0.3333, 0.1878], ["N", 0.3333, 0.6667, 0.1878], ["N", 0.3333, 0.1667, 0.1878], ["N", 0.5, 0.5, 0.1878], ["N", 0.6667, 0.8333, 0.1878], ["N", 0.5, 0.0, 0.1878], ["N", 0.6667, 0.3333, 0.1878], ["N", 0.8333, 0.6667, 0.1878], ["N", 0.8333, 0.1667, 0.1878], ["Ga", 0.0, 0.5, 0.2314], ["Ga", 0.1667, 0.8333, 0.2314], ["Ga", 0.0, 0.0, 0.2314], ["Ga", 0.1667, 0.3333, 0.2314], ["Ga", 0.3333, 0.6667, 0.2314], ["Ga", 0.3333, 0.1667, 0.2314], ["Ga", 0.5, 0.5, 0.2314], ["Ga", 0.6667, 0.8333, 0.2314], ["Ga", 0.5, 0.0, 0.2314], ["Ga", 0.6667, 0.3333, 0.2314], ["Ga", 0.8333, 0.6667, 0.2314], ["Ga", 0.8333, 0.1667, 0.2314], ["N", 0.1667, 0.6667, 0.2456], ["N", 0.3333, 1.0, 0.2456], ["N", 0.1667, 0.1667, 0.2456], ["N", 0.3333, 0.5, 0.2456], ["N", 0.5, 0.8333, 0.2456], ["N", 0.5, 0.3333, 0.2456], ["N", 0.6667, 0.6667, 0.2456], ["N", 0.8333, 1.0, 0.2456], ["N", 0.6667, 0.1667, 0.2456], ["N", 0.8333, 0.5, 0.2456], ["N", 0.0, 0.8333, 0.2456], ["N", 1.0, 0.3333, 0.2456], ["H", 0.3333, 1.0, 0.2684], ["H", 0.1667, 0.1667, 0.2684], ["H", 0.3333, 0.5, 0.2684], ["H", 0.5, 0.8333, 0.2684], ["H", 0.6667, 0.6667, 0.2684], ["H", 0.6667, 0.1667, 0.2684], ["H", 0.8333, 0.5, 0.2684], ["H", 0.0, 0.8333, 0.2684], ["H", 1.0, 0.3333, 0.2684], ["O", 0.312, 0.7955, 0.7274], ["Be", 0.2409, 0.8974, 0.8121], ["Be", 0.6727, 0.3412, 0.7865], ["O", 0.8095, 0.3572, 0.7963], ["Tb", 0.4345, 0.6109, 0.9119], ["Tb", 0.4393, 0.2937, 0.7511], ["O", 0.0249, 0.6681, 0.7375], ["Tb", 0.6376, 0.0062, 0.8851], ["O", 0.9841, 0.463, 0.6649], ["O", 0.5724, 0.1369, 0.8404], ["O", 0.5207, 0.6783, 0.7231], ["O", 0.6548, 0.3473, 0.8835], ["O", 0.4153, 0.7074, 0.8719], ["O", 0.7473, 0.2015, 0.915], ["O", 0.9397, 0.761, 0.8935], ["O", 0.1819, 0.4859, 0.7197], ["O", 0.4865, 0.4569, 0.9578], ["O", 0.2468, 0.8957, 0.7756], ["Be", 0.4796, 0.1732, 0.8163], ["O", 0.4879, 0.4839, 0.6632], ["Be", 0.885, 0.2304, 0.9317], ["O", 0.3562, 0.2098, 0.6653], ["O", 0.3231, 0.3986, 0.7596], ["Tb", 0.5053, 0.7562, 0.8247], ["Be", 0.0435, 0.3585, 0.7317], ["O", 0.3059, 0.3501, 0.9136], ["Be", 0.9196, 0.1438, 0.7588], ["Tb", 0.7123, 0.851, 0.7588], ["Be", 0.1923, 0.5909, 0.8076], ["O", 0.6531, 0.9925, 0.72], ["Tb", 0.7934, 0.8011, 0.9258], ["O", 0.158, 0.0892, 0.7729], ["Tb", 0.3499, 0.6064, 0.7572], ["Be", 0.1483, 0.7246, 0.845], ["Be", 0.6006, 0.8898, 0.9484], ["O", 0.5332, 0.193, 0.7837], ["Tb", 0.121, 0.6288, 0.6954], ["Be", 0.9594, 0.82, 0.811], ["O", 0.6597, 0.4677, 0.7775], ["O", 0.4723, 0.1269, 0.7233], ["O", 0.2336, 0.1873, 0.7186], ["Be", 0.329, 0.1785, 0.8443], ["O", 0.1594, 0.8742, 0.9564], ["O", 0.0777, 0.5693, 0.8302], ["O", 0.6045, 0.8428, 0.9159], ["Be", 0.1685, 0.3582, 0.9274], ["O", 0.8613, 0.2815, 0.8629], ["O", 0.6392, 0.3326, 0.6657], ["Be", 0.3348, 0.789, 0.8757], ["O", 0.4791, 0.2979, 0.8371], ["O", 0.6733, 0.9553, 0.8415], ["Tb", 0.6469, 0.4393, 0.9324], ["O", 0.8199, 0.6466, 0.8209], ["Be", 0.9623, 0.7806, 0.7394], ["O", 0.1342, 0.8241, 0.6677], ["Be", 0.9882, 0.8229, 0.6699], ["O", 0.4941, 0.0065, 0.6682], ["O", 0.3516, 0.6659, 0.9584], ["Be", 0.1032, 0.0738, 0.7378], ["O", 0.8507, 0.6839, 0.6655], ["Be", 0.1306, 0.9353, 0.7661], ["Tb", 0.0423, 0.9578, 0.8659], ["Be", 0.791, 0.3242, 0.8897], ["O", 0.3012, 0.5441, 0.8107], ["O", 0.8259, 0.169, 0.6632], ["O", 0.7924, 0.0666, 0.7789], ["Be", 0.1686, 0.0198, 0.9533], ["Tb", 0.2938, 0.384, 0.6962], ["O", 0.2269, 0.3927, 0.8613], ["Be", 0.5715, 0.2634, 0.8572], ["O", 0.6301, 0.6918, 0.7953], ["O", 0.0883, 0.8148, 0.83], ["O", 0.566, 0.0047, 0.9589], ["O", 0.3245, 0.0525, 0.8269], ["Be", 0.9701, 0.3178, 0.6761], ["O", 0.8259, 0.6396, 0.9542], ["Be", 0.6909, 0.5962, 0.7976], ["Tb", 0.2786, 0.0303, 0.6959], ["Tb", 0.7894, 0.5772, 0.8686], ["O", 0.0194, 0.0151, 0.9537], ["O", 0.1027, 0.928, 0.7297], ["O", 0.4206, 0.9514, 0.8801], ["Tb", 0.7827, 0.1666, 0.8203], ["O", 0.0603, 0.5431, 0.9597], ["Tb", 0.6692, 0.186, 0.6949], ["Be", 0.0963, 0.1009, 0.8031], ["O", 0.2324, 0.1572, 0.8698], ["Be", 0.6819, 0.1674, 0.9503], ["O", 0.1103, 0.3043, 0.6663], ["O", 0.9994, 0.969, 0.666], ["Be", 0.2006, 0.5534, 0.9494], ["O", 0.521, 0.4017, 0.7101], ["O", 0.1692, 0.6291, 0.7763], ["O", 0.985, 0.9739, 0.8211], ["Be", 0.5075, 0.3465, 0.6756], ["O", 0.1954, 0.5098, 0.9164], ["O", 0.3074, 0.6625, 0.6668], ["Tb", 0.9458, 0.5799, 0.7873], ["O", 0.3245, 0.829, 0.8301], ["O", 0.9001, 0.4896, 0.8989], ["Be", 0.1813, 0.3063, 0.7755], ["Be", 0.2559, 0.2988, 0.8817], ["O", 0.9159, 0.9916, 0.8996], ["O", 0.6897, 0.8376, 0.9642], ["Be", 0.1872, 0.7506, 0.7535], ["Be", 0.3288, 0.3249, 0.9485], ["O", 0.8335, 0.1939, 0.963], ["Tb", 0.6656, 0.6289, 0.6961], ["O", 0.8173, 0.7635, 0.7277], ["O", 0.3002, 0.1681, 0.9584], ["O", 0.647, 0.2849, 0.9611], ["Tb", 0.0476, 0.6832, 0.9246], ["O", 0.9457, 0.0513, 0.7366], ["O", 0.9748, 0.8045, 0.7767], ["O", 0.9169, 0.2853, 0.7107], ["O", 0.6456, 0.6023, 0.9004], ["O", 0.1701, 0.7092, 0.8801], ["Be", 0.4134, 0.9869, 0.847], ["Be", 0.241, 0.3984, 0.8274], ["Tb", 0.8615, 0.0241, 0.6924], ["Tb", 0.4736, 0.9846, 0.758], ["O", 0.499, 0.8212, 0.7775], ["O", 0.0448, 0.295, 0.7623], ["O", 0.0182, 0.2399, 0.9193], ["O", 0.2087, 0.3621, 0.9613], ["Tb", 0.4866, 0.8189, 0.6925], ["Be", 0.9922, 0.0907, 0.9253], ["O", 0.1673, 0.2615, 0.8096], ["Tb", 0.0745, 0.4603, 0.8736], ["O", 0.6729, 0.8281, 0.6686]]}, "structure_after_r2scan": {"lattice_angstrom": [[9.567, 5.524, 0.0], [-9.567, 5.524, 0.0], [0.0, 0.0, 44.897]], "sites_fractional": [["Ga", 0.9927, 0.4944, 0.6244], ["Ga", 0.1623, 0.8307, 0.6248], ["Ga", 1.0, 0.9984, 0.6243], ["Ga", 0.1529, 0.327, 0.6257], ["Ga", 0.3248, 0.6629, 0.6259], ["Ga", 0.3335, 0.1735, 0.6246], ["Ga", 0.4922, 0.4983, 0.6227], ["Ga", 0.6659, 0.8314, 0.6265], ["Ga", 0.496, 0.0017, 0.6266], ["Ga", 0.6611, 0.3346, 0.6246], ["Ga", 0.8294, 0.6634, 0.6242], ["Ga", 0.8261, 0.1652, 0.6218], ["N", 0.1603, 0.6646, 0.6108], ["N", 0.3286, 0.0004, 0.612], ["N", 0.1634, 0.1665, 0.6108], ["N", 0.3224, 0.4959, 0.6111], ["N", 0.4973, 0.8326, 0.6126], ["N", 0.4973, 0.3348, 0.6088], ["N", 0.6631, 0.666, 0.6107], ["N", 0.8312, 0.9977, 0.6111], ["N", 0.6589, 0.1661, 0.6102], ["N", 0.829, 0.4981, 0.6104], ["N", 0.9973, 0.8313, 0.6099], ["N", 0.9936, 0.3307, 0.6089], ["Ga", 0.1659, 0.6664, 0.5673], ["Ga", 0.333, 0.0002, 0.5678], ["Ga", 0.1665, 0.1671, 0.5673], ["Ga", 0.3311, 0.4993, 0.5674], ["Ga", 0.4999, 0.8334, 0.5682], ["Ga", 0.5, 0.3334, 0.5664], ["Ga", 0.6666, 0.6671, 0.5672], ["Ga", 0.833, 0.9991, 0.5673], ["Ga", 0.6649, 0.1667, 0.567], ["Ga", 0.8328, 0.4996, 0.5671], ["Ga", 0.9999, 0.8331, 0.5669], ["Ga", 0.0, 0.3335, 0.5664], ["N", 0.0, 0.5, 0.5528], ["N", 0.1667, 0.8333, 0.5528], ["N", 0.0, 0.0, 0.5528], ["N", 0.1667, 0.3333, 0.5528], ["N", 0.3333, 0.6667, 0.5528], ["N", 0.3333, 0.1667, 0.5528], ["N", 0.5, 0.5, 0.5528], ["N", 0.6667, 0.8333, 0.5528], ["N", 0.5, 0.0, 0.5528], ["N", 0.6667, 0.3333, 0.5528], ["N", 0.8333, 0.6667, 0.5528], ["N", 0.8333, 0.1667, 0.5528], ["Ga", 0.0, 0.5, 0.5092], ["Ga", 0.1667, 0.8333, 0.5092], ["Ga", 0.0, 0.0, 0.5092], ["Ga", 0.1667, 0.3333, 0.5092], ["Ga", 0.3333, 0.6667, 0.5092], ["Ga", 0.3333, 0.1667, 0.5092], ["Ga", 0.5, 0.5, 0.5092], ["Ga", 0.6667, 0.8333, 0.5092], ["Ga", 0.5, 0.0, 0.5092], ["Ga", 0.6667, 0.3333, 0.5092], ["Ga", 0.8333, 0.6667, 0.5092], ["Ga", 0.8333, 0.1667, 0.5092], ["N", 0.1667, 0.6667, 0.495], ["N", 0.3333, 1.0, 0.495], ["N", 0.1667, 0.1667, 0.495], ["N", 0.3333, 0.5, 0.495], ["N", 0.5, 0.8333, 0.495], ["N", 0.5, 0.3333, 0.495], ["N", 0.6667, 0.6667, 0.495], ["N", 0.8333, 1.0, 0.495], ["N", 0.6667, 0.1667, 0.495], ["N", 0.8333, 0.5, 0.495], ["N", 0.0, 0.8333, 0.495], ["N", 1.0, 0.3333, 0.495], ["Ga", 0.1667, 0.6667, 0.4514], ["Ga", 0.3333, 1.0, 0.4514], ["Ga", 0.1667, 0.1667, 0.4514], ["Ga", 0.3333, 0.5, 0.4514], ["Ga", 0.5, 0.8333, 0.4514], ["Ga", 0.5, 0.3333, 0.4514], ["Ga", 0.6667, 0.6667, 0.4514], ["Ga", 0.8333, 1.0, 0.4514], ["Ga", 0.6667, 0.1667, 0.4514], ["Ga", 0.8333, 0.5, 0.4514], ["Ga", 0.0, 0.8333, 0.4514], ["Ga", 1.0, 0.3333, 0.4514], ["N", 0.0, 0.5, 0.4371], ["N", 0.1667, 0.8333, 0.4371], ["N", 0.0, 0.0, 0.4371], ["N", 0.1667, 0.3333, 0.4371], ["N", 0.3333, 0.6667, 0.4371], ["N", 0.3333, 0.1667, 0.4371], ["N", 0.5, 0.5, 0.4371], ["N", 0.6667, 0.8333, 0.4371], ["N", 0.5, 0.0, 0.4371], ["N", 0.6667, 0.3333, 0.4371], ["N", 0.8333, 0.6667, 0.4371], ["N", 0.8333, 0.1667, 0.4371], ["Ga", 0.0, 0.5, 0.3935], ["Ga", 0.1667, 0.8333, 0.3935], ["Ga", 0.0, 0.0, 0.3935], ["Ga", 0.1667, 0.3333, 0.3935], ["Ga", 0.3333, 0.6667, 0.3935], ["Ga", 0.3333, 0.1667, 0.3935], ["Ga", 0.5, 0.5, 0.3935], ["Ga", 0.6667, 0.8333, 0.3935], ["Ga", 0.5, 0.0, 0.3935], ["Ga", 0.6667, 0.3333, 0.3935], ["Ga", 0.8333, 0.6667, 0.3935], ["Ga", 0.8333, 0.1667, 0.3935], ["N", 0.1667, 0.6667, 0.3793], ["N", 0.3333, 1.0, 0.3793], ["N", 0.1667, 0.1667, 0.3793], ["N", 0.3333, 0.5, 0.3793], ["N", 0.5, 0.8333, 0.3793], ["N", 0.5, 0.3333, 0.3793], ["N", 0.6667, 0.6667, 0.3793], ["N", 0.8333, 1.0, 0.3793], ["N", 0.6667, 0.1667, 0.3793], ["N", 0.8333, 0.5, 0.3793], ["N", 0.0, 0.8333, 0.3793], ["N", 1.0, 0.3333, 0.3793], ["H", 0.3333, 1.0, 0.3566], ["H", 0.1667, 0.1667, 0.3566], ["H", 0.3333, 0.5, 0.3566], ["H", 0.5, 0.8333, 0.3566], ["H", 0.6667, 0.6667, 0.3566], ["H", 0.6667, 0.1667, 0.3566], ["H", 0.8333, 0.5, 0.3566], ["H", 0.0, 0.8333, 0.3566], ["H", 1.0, 0.3333, 0.3566], ["Ga", 0.0099, 0.5059, 0.9999], ["Ga", 0.1714, 0.8389, 0.9975], ["Ga", 0.0016, 0.0045, 0.9985], ["Ga", 0.1725, 0.3375, 0.0014], ["Ga", 0.3434, 0.6714, 0.0001], ["Ga", 0.3384, 0.1701, 0.9995], ["Ga", 0.5015, 0.4983, 0.9993], ["Ga", 0.6737, 0.8329, 0.0041], ["Ga", 0.511, 0.0007, 0.999], ["Ga", 0.6685, 0.327, 0.002], ["Ga", 0.8354, 0.6625, 0.997], ["Ga", 0.8397, 0.1713, 0.0031], ["N", 0.176, 0.6766, 0.0139], ["N", 0.3413, 0.0029, 0.0122], ["N", 0.1686, 0.1668, 0.0142], ["N", 0.3406, 0.5038, 0.0152], ["N", 0.506, 0.8352, 0.0153], ["N", 0.503, 0.3332, 0.0146], ["N", 0.6709, 0.661, 0.014], ["N", 0.8413, 0.0042, 0.0152], ["N", 0.6702, 0.1643, 0.0165], ["N", 0.8384, 0.4995, 0.0131], ["N", 0.0001, 0.8343, 0.012], ["N", 0.0078, 0.3396, 0.0151], ["Ga", 0.1684, 0.6688, 0.0573], ["Ga", 0.3346, 0.0002, 0.0567], ["Ga", 0.1664, 0.1663, 0.0576], ["Ga", 0.3348, 0.5011, 0.058], ["Ga", 0.4997, 0.8337, 0.0582], ["Ga", 0.4997, 0.3332, 0.0578], ["Ga", 0.6671, 0.6643, 0.0576], ["Ga", 0.8355, 0.0011, 0.0584], ["Ga", 0.6662, 0.1657, 0.0588], ["Ga", 0.8344, 0.5006, 0.0572], ["Ga", 0.9996, 0.8332, 0.0566], ["Ga", 0.0015, 0.3349, 0.0582], ["N", 0.0, 0.5, 0.0721], ["N", 0.1667, 0.8333, 0.0721], ["N", 0.0, 0.0, 0.0721], ["N", 0.1667, 0.3333, 0.0721], ["N", 0.3333, 0.6667, 0.0721], ["N", 0.3333, 0.1667, 0.0721], ["N", 0.5, 0.5, 0.0721], ["N", 0.6667, 0.8333, 0.0721], ["N", 0.5, 0.0, 0.0721], ["N", 0.6667, 0.3333, 0.0721], ["N", 0.8333, 0.6667, 0.0721], ["N", 0.8333, 0.1667, 0.0721], ["Ga", 0.0, 0.5, 0.1157], ["Ga", 0.1667, 0.8333, 0.1157], ["Ga", 0.0, 0.0, 0.1157], ["Ga", 0.1667, 0.3333, 0.1157], ["Ga", 0.3333, 0.6667, 0.1157], ["Ga", 0.3333, 0.1667, 0.1157], ["Ga", 0.5, 0.5, 0.1157], ["Ga", 0.6667, 0.8333, 0.1157], ["Ga", 0.5, 0.0, 0.1157], ["Ga", 0.6667, 0.3333, 0.1157], ["Ga", 0.8333, 0.6667, 0.1157], ["Ga", 0.8333, 0.1667, 0.1157], ["N", 0.1667, 0.6667, 0.13], ["N", 0.3333, 1.0, 0.13], ["N", 0.1667, 0.1667, 0.13], ["N", 0.3333, 0.5, 0.13], ["N", 0.5, 0.8333, 0.13], ["N", 0.5, 0.3333, 0.13], ["N", 0.6667, 0.6667, 0.13], ["N", 0.8333, 1.0, 0.13], ["N", 0.6667, 0.1667, 0.13], ["N", 0.8333, 0.5, 0.13], ["N", 0.0, 0.8333, 0.13], ["N", 1.0, 0.3333, 0.13], ["Ga", 0.1667, 0.6667, 0.1735], ["Ga", 0.3333, 1.0, 0.1735], ["Ga", 0.1667, 0.1667, 0.1735], ["Ga", 0.3333, 0.5, 0.1735], ["Ga", 0.5, 0.8333, 0.1735], ["Ga", 0.5, 0.3333, 0.1735], ["Ga", 0.6667, 0.6667, 0.1735], ["Ga", 0.8333, 1.0, 0.1735], ["Ga", 0.6667, 0.1667, 0.1735], ["Ga", 0.8333, 0.5, 0.1735], ["Ga", 0.0, 0.8333, 0.1735], ["Ga", 1.0, 0.3333, 0.1735], ["N", 0.0, 0.5, 0.1878], ["N", 0.1667, 0.8333, 0.1878], ["N", 0.0, 0.0, 0.1878], ["N", 0.1667, 0.3333, 0.1878], ["N", 0.3333, 0.6667, 0.1878], ["N", 0.3333, 0.1667, 0.1878], ["N", 0.5, 0.5, 0.1878], ["N", 0.6667, 0.8333, 0.1878], ["N", 0.5, 0.0, 0.1878], ["N", 0.6667, 0.3333, 0.1878], ["N", 0.8333, 0.6667, 0.1878], ["N", 0.8333, 0.1667, 0.1878], ["Ga", 0.0, 0.5, 0.2314], ["Ga", 0.1667, 0.8333, 0.2314], ["Ga", 0.0, 0.0, 0.2314], ["Ga", 0.1667, 0.3333, 0.2314], ["Ga", 0.3333, 0.6667, 0.2314], ["Ga", 0.3333, 0.1667, 0.2314], ["Ga", 0.5, 0.5, 0.2314], ["Ga", 0.6667, 0.8333, 0.2314], ["Ga", 0.5, 0.0, 0.2314], ["Ga", 0.6667, 0.3333, 0.2314], ["Ga", 0.8333, 0.6667, 0.2314], ["Ga", 0.8333, 0.1667, 0.2314], ["N", 0.1667, 0.6667, 0.2456], ["N", 0.3333, 1.0, 0.2456], ["N", 0.1667, 0.1667, 0.2456], ["N", 0.3333, 0.5, 0.2456], ["N", 0.5, 0.8333, 0.2456], ["N", 0.5, 0.3333, 0.2456], ["N", 0.6667, 0.6667, 0.2456], ["N", 0.8333, 1.0, 0.2456], ["N", 0.6667, 0.1667, 0.2456], ["N", 0.8333, 0.5, 0.2456], ["N", 0.0, 0.8333, 0.2456], ["N", 1.0, 0.3333, 0.2456], ["H", 0.3333, 1.0, 0.2684], ["H", 0.1667, 0.1667, 0.2684], ["H", 0.3333, 0.5, 0.2684], ["H", 0.5, 0.8333, 0.2684], ["H", 0.6667, 0.6667, 0.2684], ["H", 0.6667, 0.1667, 0.2684], ["H", 0.8333, 0.5, 0.2684], ["H", 0.0, 0.8333, 0.2684], ["H", 1.0, 0.3333, 0.2684], ["O", 0.316, 0.7952, 0.7277], ["Be", 0.2426, 0.8933, 0.812], ["Be", 0.6714, 0.3412, 0.787], ["O", 0.8078, 0.3587, 0.7977], ["Tb", 0.4369, 0.613, 0.9134], ["Tb", 0.4354, 0.2881, 0.7517], ["O", 0.029, 0.6658, 0.7385], ["Tb", 0.6433, 0.0141, 0.885], ["O", 0.9841, 0.4642, 0.6647], ["O", 0.5725, 0.1329, 0.841], ["O", 0.531, 0.6881, 0.7237], ["O", 0.6541, 0.3463, 0.8837], ["O", 0.4125, 0.6988, 0.8722], ["O", 0.7473, 0.2066, 0.9163], ["O", 0.9427, 0.7599, 0.8941], ["O", 0.1813, 0.4862, 0.7196], ["O", 0.4864, 0.4574, 0.9579], ["O", 0.2509, 0.8963, 0.7757], ["Be", 0.4809, 0.1678, 0.8168], ["O", 0.4842, 0.484, 0.6632], ["Be", 0.8851, 0.2327, 0.9325], ["O", 0.3549, 0.2114, 0.6652], ["O", 0.3173, 0.394, 0.7585], ["Tb", 0.5092, 0.7538, 0.8252], ["Be", 0.0429, 0.3601, 0.7316], ["O", 0.3043, 0.3507, 0.914], ["Be", 0.9141, 0.1414, 0.758], ["Tb", 0.7149, 0.8463, 0.7585], ["Be", 0.1981, 0.5904, 0.8081], ["O", 0.6527, 0.9983, 0.7199], ["Tb", 0.7967, 0.8035, 0.926], ["O", 0.1598, 0.087, 0.7729], ["Tb", 0.3535, 0.6075, 0.7572], ["Be", 0.1508, 0.7204, 0.8447], ["Be", 0.6004, 0.8903, 0.9482], ["O", 0.5357, 0.19, 0.7843], ["Tb", 0.122, 0.6305, 0.6955], ["Be", 0.9606, 0.8174, 0.8111], ["O", 0.6556, 0.4644, 0.7774], ["O", 0.4712, 0.1278, 0.7235], ["O", 0.228, 0.1815, 0.7183], ["Be", 0.3332, 0.176, 0.8448], ["O", 0.1594, 0.8762, 0.9565], ["O", 0.0802, 0.5645, 0.8302], ["O", 0.6092, 0.8478, 0.9156], ["Be", 0.1682, 0.3598, 0.9272], ["O", 0.8564, 0.2747, 0.8642], ["O", 0.6382, 0.3384, 0.6653], ["Be", 0.3356, 0.7837, 0.8753], ["O", 0.4815, 0.2946, 0.8367], ["O", 0.6766, 0.9549, 0.8416], ["Tb", 0.649, 0.4388, 0.9327], ["O", 0.8211, 0.6459, 0.821], ["Be", 0.9642, 0.776, 0.7399], ["O", 0.1344, 0.8242, 0.6673], ["Be", 0.9892, 0.8243, 0.6693], ["O", 0.4943, 0.0107, 0.668], ["O", 0.3517, 0.6656, 0.9588], ["Be", 0.1003, 0.0686, 0.7379], ["O", 0.8515, 0.6865, 0.6651], ["Be", 0.1328, 0.9333, 0.7662], ["Tb", 0.0492, 0.9566, 0.8664], ["Be", 0.7904, 0.3251, 0.8904], ["O", 0.3032, 0.5393, 0.8107], ["O", 0.8229, 0.1733, 0.6627], ["O", 0.7849, 0.0657, 0.7776], ["Be", 0.1695, 0.0221, 0.9531], ["Tb", 0.2902, 0.3793, 0.6965], ["O", 0.2244, 0.3852, 0.8612], ["Be", 0.5741, 0.2624, 0.8572], ["O", 0.6321, 0.6892, 0.7954], ["O", 0.0891, 0.8075, 0.8291], ["O", 0.5638, 0.0035, 0.9589], ["O", 0.3248, 0.0476, 0.8277], ["Be", 0.9677, 0.3189, 0.6757], ["O", 0.8256, 0.6379, 0.9547], ["Be", 0.6923, 0.5937, 0.7976], ["Tb", 0.2787, 0.0298, 0.6956], ["Tb", 0.791, 0.578, 0.8689], ["O", 0.0198, 0.0175, 0.9539], ["O", 0.1024, 0.9239, 0.7299], ["O", 0.4213, 0.9459, 0.8803], ["Tb", 0.785, 0.1662, 0.8201], ["O", 0.0597, 0.5383, 0.9603], ["Tb", 0.6685, 0.1914, 0.695], ["Be", 0.0966, 0.0984, 0.8028], ["O", 0.2412, 0.157, 0.8711], ["Be", 0.6809, 0.1658, 0.951], ["O", 0.1043, 0.2993, 0.6662], ["O", 0.0023, 0.971, 0.6658], ["Be", 0.2006, 0.5451, 0.9508], ["O", 0.5163, 0.399, 0.7101], ["O", 0.1761, 0.632, 0.777], ["O", 0.9886, 0.9717, 0.8215], ["Be", 0.5051, 0.3488, 0.6753], ["O", 0.1946, 0.5121, 0.9167], ["O", 0.3074, 0.6636, 0.6666], ["Tb", 0.952, 0.5808, 0.7882], ["O", 0.325, 0.8239, 0.8304], ["O", 0.8997, 0.4882, 0.8992], ["Be", 0.1771, 0.306, 0.7751], ["Be", 0.2591, 0.2973, 0.882], ["O", 0.9237, 0.9948, 0.8993], ["O", 0.6841, 0.8325, 0.9643], ["Be", 0.1937, 0.7523, 0.754], ["Be", 0.3293, 0.3278, 0.9486], ["O", 0.8311, 0.1864, 0.9633], ["Tb", 0.6657, 0.6278, 0.6961], ["O", 0.8187, 0.7528, 0.7287], ["O", 0.2993, 0.1711, 0.9586], ["O", 0.648, 0.2844, 0.962], ["Tb", 0.0535, 0.6807, 0.9248], ["O", 0.942, 0.0457, 0.7369], ["O", 0.9762, 0.8041, 0.777], ["O", 0.9168, 0.2846, 0.7104], ["O", 0.647, 0.6044, 0.9004], ["O", 0.1701, 0.7069, 0.8797], ["Be", 0.4128, 0.9815, 0.8475], ["Be", 0.2406, 0.3942, 0.8273], ["Tb", 0.866, 0.0316, 0.6916], ["Tb", 0.4861, 0.9877, 0.7578], ["O", 0.5013, 0.8192, 0.7782], ["O", 0.0403, 0.2922, 0.7617], ["O", 0.0172, 0.2422, 0.9194], ["O", 0.2086, 0.3704, 0.9614], ["Tb", 0.4888, 0.8223, 0.6922], ["Be", 0.9943, 0.0937, 0.9253], ["O", 0.1626, 0.2586, 0.8089], ["Tb", 0.0739, 0.456, 0.8738], ["O", 0.6763, 0.8324, 0.6685]]}, "definitions": "The barrier for holes is the channel's valence edge less the insulator's, and that for electrons is the insulator's conduction edge less the channel's. By our own rule, the glass's valence edge passes over one filled level for every 20 anions, which in oxides usually puts it 0.2 to 0.7 eV under the highest, and with nitrogen can put it further. Its conduction edge passes over up to as many empty levels that are spread over fewer than ten atoms.", "run_times": ["r²SCAN and HSE06 on the channel's crystal in our DFT code (4 atoms): 11 s on 16 vCPUs (Intel Xeon).", "melt, quench and vibrations of the glass with PET-MAD, 6 runs (121 atoms): 1,075 to 2,117 s each on 4 vCPUs (Intel Xeon).", "r²SCAN relaxation of the glass in our DFT code, 6 runs (121 atoms): 95 to 369 s each on 16 vCPUs (AMD EPYC, Intel Xeon).", "levels of the glass in our DFT code, once with HSE06 and twice with dielectric-dependent PBE0, 6 runs (121 atoms): 212 to 403 s each on 16 vCPUs (AMD EPYC, Intel Xeon).", "melt and quench of the insulator on the channel with PET-MAD, 10 runs (298 atoms): 808 to 1,877 s each on 16 vCPUs (AMD EPYC, Intel Xeon).", "r²SCAN relaxation of the stack in our DFT code, 10 runs (388 atoms): 282 to 616 s each on 16 vCPUs (AMD EPYC, Intel Xeon)."]}